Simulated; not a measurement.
{"formula": "CoPd12Cu6", "space_group": "R-3", "property": "relaxed structure and formation energy", "method": {"name": "r²SCAN", "program": "dft", "known_error": "On magnetic metals in our tests, it missed measured formation enthalpies by 0.08 eV per atom and volumes by 2% on average. Its competing phases and elements may have used any of our builds. Put on one zero, their energies agreed within 0.13 meV per atom in nine of ten, but about one magnetic run in fifty ended in another state."}, "notes": ["A learned potential took the relaxation's first steps, and DFT finished it. No distortion of lower symmetry was looked for, except any that an order of spins or orbitals brings, so the crystal may be unstable against one.", "The hull is built from a list of measured and predicted phases of these elements, in the same method. Most of those were relaxed by a learned potential and then loosely by DFT, which in a few left the potential's cell as it was.", "In our tests the cohesive energies of 22 transition metals missed by 0.4 eV per atom on average, and a compound carries its elements' errors in proportion.", "The states at the Fermi level are averaged over about 0.1 eV.", "A label such as Pd1 counts that element's sites, in the structure's order.", "The formation energy is relative to ferromagnetic fcc Co (lower in r²SCAN than its usual form), fcc Pd (ferromagnetic in r²SCAN, unlike the real metal; the moments lower that metal by about 10 meV per Pd atom) and fcc Cu.", "Our list of phases has no other structure of this formula, so none was compared.", "r²SCAN puts the magnetic metals Cr, Fe and Co too low in energy beside many of their compounds, so one that has been made can seem unstable, most of all where that element is among its competing phases. In our tests, the formation energies of CoSb, Co₂P, Zr₂Co, HfCo₂, FeGe, FeSi and Cr₃Si lay about 0.1 to 0.2 eV per atom above measured ones, but those of Pt's alloys with Cr or Fe (CrPt₃, FePt, FePt₃ and Fe₃Pt) lay about as far below.", "r²SCAN can give a metal moments that are too large, or that the real one lacks, and can choose the wrong order."], "caution": "Some of these results are doubtful; see the notes after them.", "structure": {"cell": {"a": 11.731, "c": 6.601}, "sites": [["Co", "3a", 0, 0, 0], ["Pd", "18f", 0.0148, 0.1414, 0.6662], ["Pd", "18f", 0.0687, 0.5609, 0.6706], ["Cu", "18f", 0.0344, 0.281, 0.3313]], "relaxed_in": "r²SCAN", "before_relaxation": {"source": "a calculated one from the Alexandria database", "space_group": "R-3", "cell": {"a": 11.856, "c": 6.679}, "sites": [["Co", "3a", 0, 0, 0], ["Pd", "18f", 0.0153, 0.141, 0.6673], ["Pd", "18f", 0.0689, 0.5615, 0.6698], ["Cu", "18f", 0.0349, 0.2813, 0.3321]]}}, "values": {"formation_energy_eV_per_atom": -0.058, "energy_above_hull_meV_per_atom": 28, "cohesive_energy_eV_per_atom": 4.13, "band_gap_eV": 0.0, "states_at_fermi_level_per_eV_per_atom": 0.78, "unenhanced_sommerfeld_coefficient_mJ_per_K2_per_mol_of_atoms": 1.85, "density_g_per_cm3": 10.87, "volume_Å3_per_atom": 13.8, "magnetic_order": "antiferromagnetic", "kind_of_order_is_decided_in_this_method": false, "net_moment_μB_per_formula_unit": 0.0, "dimensions_of_bonding": 3, "is_polar": false, "nearest_neighbours_Å": {"Pd–Cu": 2.65, "Pd–Pd": 2.66, "Co–Pd": 2.71}, "neighbours": {"Co": "12 Pd at 2.71 Å [cuboctahedron]", "Pd1": "4 Cu at 2.65 to 2.72 Å, 7 Pd at 2.66 to 2.74 Å and 1 Co at 2.71 Å [cuboctahedron]", "Pd2": "6 Pd at 2.66 to 2.73 Å, 5 Cu (2 at 2.67, 2 at 2.68 and 1 at 2.70 Å) and 1 Co at 2.71 Å [cuboctahedron]", "Cu": "9 Pd at 2.65 to 2.72 Å and 3 Cu (2 at 2.68 and 1 at 2.71 Å) [cuboctahedron]"}, "shortest_distances_of_other_pairs_Å": {"Co–Cu": 3.81}, "lowest_mixture_of_other_formulas": [{"formula": "PdCu", "space_group": "Pm-3m", "share_of_atoms": 0.632, "formation_energy_eV_per_atom": -0.124, "structure_is_from": "the Materials Project"}, {"formula": "CoPd8", "space_group": "I4/mmm", "share_of_atoms": 0.316, "formation_energy_eV_per_atom": -0.021, "structure_is_from": "OQMD"}, {"formula": "CoPd2", "space_group": "I4/mmm", "share_of_atoms": 0.053, "formation_energy_eV_per_atom": -0.025, "structure_is_from": "Alexandria"}], "energy_above_that_mixture_meV_per_atom": 28}, "notes_on_the_results": {"notes": ["The magnetic order is undecided, since the lowest states are too close to rank with confidence."]}, "run_times": {"relaxation_and_ground_state": ["The learned potential PET-OMat, first guess at the structure, which DFT may not use (19 atoms): 13 s on 4 vCPUs (AMD EPYC).", "r²SCAN single point (19 atoms, 32 k-points, spin-polarised): 35 s on 4 vCPUs (Intel Xeon).", "r²SCAN single point, 12 runs: from 12 s (19 atoms, 200 k-points, light settings) to 10 min (76 atoms, 56 k-points, spin-polarised, light settings) on 16 vCPUs (Intel Xeon), summing to 37 min.", "r²SCAN relaxation, 2 runs (spin-polarised): 41 s (19 atoms, 175 k-points, 5 steps) and 4.8 min (38 atoms, 80 k-points, 4 steps) on 16 vCPUs (Intel Xeon).", "r²SCAN single point with band energies, 2 runs (38 atoms, 216 k-points, bands at 122 k-points, spin-polarised): 7.9 to 12 min each on 16 vCPUs (Intel Xeon).", "Together these used 17 vCPU-hours."]}}